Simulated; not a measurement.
{"formula": "Ca3MoO6", "space_group": "R-3", "property": "surface energy and band edges", "of": {"face": "(1 1 -2 0)", "terminations": ["CaO (out of CaO2), with 2 O at 0.52 Å, Ca at 0.63 Å, 2 O at 0.90 Å, 2 Mo at 1.50 Å, 2 O at 2.10 Å, Ca at 2.36 Å, 2 O at 2.47 Å, CaO2 at 3.03 Å and 2 Ca at 3.83 Å beneath it as cut", "O (out of CaO2), with 2 Ca at 0.73 Å beneath it as cut"]}, "method": {"name": "r²SCAN on a slab, with HSE06 for the band edges that are marked so", "program": "dft", "known_error": "In our tests on ten faces, ionisation energies were on average 0.4 eV off in HSE06 and 0.8 in r²SCAN, and up to 1.1 and 1.7 too low (MgO), and seven faces' affinities 0.3 and 0.4 eV off on average, and up to 0.9 and 1.2; the surface energy is untested."}, "notes": ["The band edges are the crystal's own, and leave out the face's states in the gap, which either side may hold.", "The cut shares one plane's atoms unevenly between the two sides, and a face that ends in a whole plane can have very different values.", "The cut breaks 15.2 Ca–O (2.31 to 2.43 Å) and 1.7 Mo–O (1.93 Å) bonds per nm², for the two new faces together.", "The slab's two sides differ, so its energy and stress are their means, and any pair of numbers is in the order of the terminations.", "The slab is bare and stoichiometric. A learned potential (PET-OMat) chose its cut and starting positions, from which r²SCAN relaxed it, with its middle held. A reconstruction may have been missed.", "The remaining notes are on the crystal's structure and ground state.", "The gap in r²SCAN is typically 20 to 30% too narrow, by our tests."], "values": {"mean_surface_energy_J_per_m2": 0.94, "ionisation_energy_eV": [5.8, 5.09], "electron_affinity_eV": [2.81, 2.11], "ionisation_energy_hse06_eV": [6.52, 5.81], "electron_affinity_hse06_eV": [2.5, 1.79], "filled_surface_states_above_valence_top_eV": 0.39, "mean_tensile_surface_stress_averaged_over_directions_N_per_m": 0.3, "outer_atoms_move_out_from_slab_middle_A": [{"O": 0.02, "Ca": -0.16}, {"O": -0.26}]}, "structure": {"cell": {"a": 9.346, "c": 10.939}, "sites": [["Ca", "18f", 0.0422, 0.2699, 0.2047], ["Mo", "3a", 0, 0, 0], ["Mo", "3b", 0, 0, 0.5], ["O", "18f", 0.0264, 0.1776, 0.8962], ["O", "18f", 0.027, 0.1851, 0.4037]], "relaxed_in": "r²SCAN", "starting_structure": "a calculated one from the Alexandria database", "slab": {"atoms": 100, "thickness_A": 23.4, "surface_cell": {"a": 6.51, "b": 9.07, "gamma": 92.4}}}, "ground_state": {"method": "r²SCAN", "program": "dft", "energy_above_hull_meV_per_atom": 0, "magnetic_order": "none"}, "run_times": {"this_property": ["The learned potential PET-OMat, first guess at the structure, which DFT may not use (20 atoms): 10 s on 4 vCPUs (AMD EPYC).", "The learned potential PET-OMat, screening and relaxations of candidate slabs, 3 runs (at most 128 atoms): from 2.7 min (1 face) to 11 min (14 faces) on 16 vCPUs, summing to 16 min.", "r²SCAN relaxation in a fixed cell, 6 runs (cell with vacuum): from 18 s (60 atoms, 6 k-points, 6 steps) to 1.9 min (180 atoms, 3 k-points, 6 steps) on 16 vCPUs (AMD EPYC), summing to 5.8 min.", "r²SCAN single point, 10 runs (cell with vacuum): from 19 s (60 atoms, 4 k-points) to 1.9 min (100 atoms, 12 k-points) on 16 vCPUs, summing to 9.6 min.", "r²SCAN single point, 3 runs (20 atoms): from 22 s (48 k-points) to 31 s (72 k-points) on 4 vCPUs (Intel Xeon), summing to 84 s.", "r²SCAN single point with band energies, 3 runs (cell with vacuum): from 84 s (100 atoms, 12 k-points, bands at 17 k-points) to 2.9 min (180 atoms, 4 k-points, bands at 11 k-points) on 16 vCPUs (AMD EPYC), summing to 7.1 min.", "r²SCAN single point with band energies, 2 runs (20 atoms, bands at 1 k-point): 9 s (32 k-points) and 12 s (54 k-points) on 4 vCPUs (AMD EPYC).", "HSE06 single point with band energies (20 atoms, 54 k-points, bands at 1 k-point): 21 s on 16 vCPUs (AMD EPYC).", "HSE06 single point (120 atoms, 2 k-points, cell with vacuum): 54 min on 32 vCPUs (Intel Xeon).", "HSE06 single point, 2 runs (60 atoms, 4 k-points, cell with vacuum): 16 to 18 min each on 16 vCPUs (AMD EPYC).", "Together these used 48 vCPU-hours.", "These runs were for 3 cuts of its faces together."]}}